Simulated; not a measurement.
{"formula": "Ag2WO4", "space_group": "Pnnm", "property": "the electronic and static permittivities, Born charges and optical vibrations at Γ", "method": {"name": "the dielectric response, starting from the crystal as relaxed in PBE0", "program": "our DFT code", "run_in": "PBE0", "as_run": ["Our DFT code calculated the response to a field and the vibrations at Γ by perturbation theory in PBE0, for the relaxed crystal. The force constants come from a coarser k-mesh than usual, and are corrected by the change that r²SCAN shows between the two."], "by_quantity": ["birefringence: PBE0, of the electrons alone, at long wavelengths; in size", "refractive index: PBE0, of the electrons alone, at long wavelengths"], "in_general": "Perturbation theory gives the electronic permittivity and, except in most magnets, the Born charges. Where it can't take the ground state's functional, another stands in. Harmonic vibrations give the ions' part. Against measurements, r²SCAN's electronic permittivity was typically 5% off (HSE06's 2%), at worst 31% high or 66% low, and the top frequency 3%. Across 120 crystals, r²SCAN's static permittivity was typically 4% off below 20, and 21% above. Our DFT code gives the electrons' response and force constants. A repeat uses VASP. Our own scripts take slopes where runs give only forces or Berry phases, impose symmetry and sum rules, find the modes, and apply Gonze and Lee's formulas."}, "notes": ["Our DFT code calculated the response to a field and the vibrations at Γ by perturbation theory in PBE0, for the relaxed crystal. The force constants come from a coarser k-mesh than usual, and are corrected by the change that r²SCAN shows between the two."], "caution": "Some of these results are doubtful; see the notes after them.", "values": {"electronic_permittivity": 4.3, "static_permittivity": null, "refractive_index": 2.073, "birefringence": 0.063, "lowest_optical_vibration_at_Γ_in_cm⁻¹": -25, "highest_vibration_at_Γ_without_the_longitudinal_shift_in_cm⁻¹": 925, "highest_vibration_at_Γ_with_the_longitudinal_shift_in_cm⁻¹": 929}, "structure": {"cell": {"a": 5.932, "b": 10.572, "c": 12.758}, "sites": [["Ag", "2a", 0, 0, 0], ["Ag", "2c", 0, 0.5, 0], ["Ag", "4e", 0, 0, 0.3093], ["Ag", "8h", 0.0022, 0.2484, 0.1691], ["W", "4f", 0, 0.5, 0.361], ["W", "4g", 0.4945, 0.2602, 0], ["O", "4g", 0.2544, 0.362, 0], ["O", "4g", 0.3449, 0.9132, 0], ["O", "8h", 0.1576, 0.1812, 0.3927], ["O", "8h", 0.1843, 0.6406, 0.3941], ["O", "8h", 0.1894, 0.4224, 0.2749]], "relaxed_in": "PBE0", "starting_structure": "a calculated one from the Materials Project"}, "notes_on_the_results": {"notes": ["Electronic permittivity ε∞, with the ions held: 4.45 along a, 4.26 along b and 4.19 along c, with a mean of 4.30. Well below the gap and above the vibrations, the mean gives a refractive index of 2.073, and the birefringence is 0.063.", "Born charges in e, as means over directions, with their range over an element's sites: Ag +1.28 to +1.49, W +5.79 to +5.99, O −2.39 to −2.05.", "The static permittivity is too unsure to count as a result. A vibration at Γ is imaginary, at 25i cm⁻¹, so in PBE0 the crystal would distort, unless zero-point motion or heat holds it. The ions' response holds only at a minimum. Moving the atoms along the vibration at 25i cm⁻¹ would lower the space group to P2_1/c. As calculated, the static permittivity would be 13.6 along a, 21.1 along b and 26.5 along c, with a mean of 20.4.", "Optical vibrations at Γ, without the longitudinal shift, run from 25i to 925 cm⁻¹, and number 165. Other imaginary ones lie at 22i cm⁻¹. The lowest one's kinetic energy is 39% W, 36% O and 25% Ag, and the highest one's 96% O. With the field that a long polar wave brings, the highest frequency in any direction is 929 cm⁻¹.", "By site, the lowest vibration's kinetic energy is 24% W2, 21% Ag3, 16% O3, 15% W1 and 13% O5."], "on_the_method": {"caveats": ["The static permittivity is too unsure to count as a result. A vibration at Γ is imaginary, at 25i cm⁻¹, so in PBE0 the crystal would distort, unless zero-point motion or heat holds it.", "Other imaginary ones lie at 22i cm⁻¹."]}}, "run_times": {"this_calculation": ["Our DFT code, PBE0 DFPT Γ-point phonons with their ground state (56 atoms, 6 k-points): 4.7 h on 32 vCPUs (Intel Xeon).", "Our DFT code, r²SCAN DFPT Γ-point phonons with their ground state, 2 runs (56 atoms): 2.7 min (6 k-points) and 20 min (24 k-points) on 16 vCPUs.", "Our DFT code, PBE0 single point (56 atoms, 8 k-points): 68 s on 16 vCPUs (AMD EPYC).", "Our DFT code, PBE0 DFPT permittivity and Born charges with their ground state (56 atoms, 8 k-points): 28 min on 32 vCPUs (AMD EPYC).", "Together these used 171 vCPU-hours."]}}